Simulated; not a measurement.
{"formula": "Cs2LiGdCl6", "space_group": "Fm-3m", "property": "electric field gradients and quadrupole couplings", "method": {"name": "r²SCAN+rVV10", "program": "dft", "known_error": "In our tests on 74 crystals, none a known magnet or with a U, 83 quadrupole couplings lay typically 10% from the measured ones, but small ones can be far off, and in four salts with nearly degenerate d orbitals Fe's Mössbauer splittings were mostly 1.6 to 3 times too large."}, "notes": ["The gradients are for atoms at rest. Vzz is the tensor's principal value of largest size. A coupling is the size of eQVzz/h, for the isotope's tabulated quadrupole moment Q (Stone, IAEA, INDC(NDS)-0833, 2021).", "Spin–orbit coupling is left out, which can move the gradients at and beside Gd. In our tests it moved some heavy elements' by next to nothing, and Bi's in Bi₂Se₃ by over half.", "The gradients are those of the magnetic state, whose order, uneven filling of the orbitals or slight distortion can give a site a gradient or an asymmetry that the structure's symmetry forbids. Where it makes a site's atoms differ, the largest is given. An NQR line leaves out the hyperfine field of that order, which would split it.", "The remaining notes are on the crystal's structure and ground state.", "The gap of a halide in r²SCAN+rVV10 is typically 25 to 35% too narrow, by our tests.", "r²SCAN+rVV10 can choose the wrong magnetic order, or give one to a crystal that really has none."], "caution": "The crystal's structure or ground state is in some doubt; see the notes after the results.", "values": {"sites": {"Cs": {"Vzz_1e21_V_per_m2": 0.0}, "Li": {"Vzz_1e21_V_per_m2": 0.0}, "Gd": {"Vzz_1e21_V_per_m2": 0.0}, "Cl": {"Vzz_1e21_V_per_m2": 3.75, "asymmetry": 0.0, "Vzz_axis": "along ⟨100⟩ (along its bonds to Gd and Li)", "isotope": "35Cl", "quadrupole_coupling_size_MHz": 7.41, "highest_NQR_line_MHz": 3.71}}}, "structure": {"cell": {"a": 10.432}, "sites": [["Cs", "8c", 0.25, 0.25, 0.25], ["Li", "4a", 0, 0, 0], ["Gd", "4b", 0.5, 0.5, 0.5], ["Cl", "24e", 0.2458, 0, 0]], "relaxed_in": "r²SCAN+rVV10", "starting_structure": "a calculated one from the Materials Project"}, "ground_state": {"method": "r²SCAN+rVV10", "program": "dft", "energy_above_hull_meV_per_atom": 0, "magnetic_order": "ferromagnetic", "kind_of_order_is_decided_in_this_method": false}, "notes_on_the_results": {"notes": ["Among the atoms of Cl, Vzz lies along 3 different directions.", "By Löwdin's projections, Cl's p orbital along the axis of Vzz holds 1.80 electrons, and the two across it 1.85 each on average. These counts move charge from anions to cations, so they compare only between sites with like neighbours, and to about 0.03 electron. In our tests an imbalance of under 0.2 electron followed the gradient poorly.", "The remaining notes are on the crystal's structure and ground state.", "The magnetic order is undecided, since the lowest states are too close to rank with confidence. The spins lie 7.4 Å or more apart and hardly couple, so they would be paramagnetic at all but the lowest temperatures."]}, "run_times": {"this_property": ["r²SCAN+rVV10 single point with electric field gradients (10 atoms, 128 k-points, spin-polarised): 32 s on 4 vCPUs (AMD EPYC).", "r²SCAN+rVV10 single point (10 atoms, 128 k-points, spin-polarised): 30 s on 4 vCPUs (AMD EPYC).", "Together these used 4.1 vCPU-minutes."]}}